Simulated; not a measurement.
{"formula": "Y3Sc", "space_group": "P6_3/mmc", "property": "orbital make-up of the electronic states", "method": {"name": "r²SCAN, with Löwdin's projections of the states", "program": "our DFT code", "known_error": "In our tests on 61 crystals, our DFT code and VASP agreed within 0.05 eV on a centre and 1 point on a share nine times in ten, but another choice of orbitals often changes a share by 10 to 60% of itself, and typically moves a centre by 0.1 eV, or by 0.3 for an early metal's d and 0.7 for a metal's p."}, "notes": ["Our DFT code projects the states on free atoms' orbitals, made orthogonal by Löwdin's method, and our own script averages over energy, so counts and shares are approximate.", "A shell's centre is the mean energy of the middle 80% of its filled states, over all its element's atoms, and its marks are the means around their 10% and 90% points. Its count includes its share of the bonds, so a formally empty shell has one too.", "Energies are from the Fermi level, and states are counted down to −17 eV. A shell may have gaps between its marks, so its centre is a mean and needn't be a level. Weight in a distant band can pull a mark far out, and the centre too.", "Densities of states are of both spins, and are converged to about 5%, except beside narrow peaks and in dips. Those at the Fermi level are averaged over about 0.1 eV, so beside a steep edge they take in its tail.", "The rest of the states lies in shells that aren't named, such as most elements' outer s, or in no orbital, as between the atoms. Most metals' empty p shells aren't projected on, so their neighbours' counts and shares take in part of that weight.", "The d shells of Y and Sc are wide enough to take in part of the neighbours' states, so their weight in the filled states and at the Fermi level can be too high.", "The remaining notes are on the crystal's structure and ground state.", "r²SCAN can give a metal moments that are too large, or that the real one lacks, and can choose the wrong order."], "values": {"filled_shells": {"Y 4d": {"electrons_per_atom": 2.1, "centre_eV": -1.03, "lower_mark_eV": -2.2, "upper_mark_eV": -0.3}, "Sc 3d": {"electrons_per_atom": 1.6, "centre_eV": -0.85, "lower_mark_eV": -1.8, "upper_mark_eV": -0.2}}, "states_at_the_fermi_level_per_eV_per_atom": 0.86, "mean_states_per_eV_per_atom_in_ranges_from_the_fermi_level": {"−1.5 to 0 eV": 1.22, "−0.3 to 0 eV": 0.84, "0 to 0.3 eV": 0.91, "0 to 1.5 eV": 1.62}, "shares_at_the_fermi_level_percent": {"Y 4d": 65, "Sc 3d": 23, "the rest": 13}, "states_at_the_fermi_level_per_eV_per_atom_of_its_element": {"Y 4d": 0.74, "Sc 3d": 0.79}}, "structure": {"cell": {"a": 7.116, "c": 5.734}, "sites": [["Y", "6h", 0.8302, 0.6604, 0.25], ["Sc", "2c", "1/3", "2/3", 0.25]], "relaxed_in": "r²SCAN", "starting_structure": "a calculated one from the Alexandria database"}, "ground_state": {"method": "r²SCAN", "program": "our DFT code", "energy_above_hull_meV_per_atom": 23, "magnetic_order": "ferromagnetic"}, "notes_on_the_results": {"notes": ["Within 1.5 eV of the Fermi level the density of states, per eV and atom and averaged over about 0.1 eV, is highest (2.30) at +1.35 eV. Within 1.5 eV of the Fermi level it is lowest (0.82) at −0.15 eV."]}, "run_times": {"this_property": ["Our DFT code, r²SCAN single point with density of states (8 atoms, 6×6×6 k-mesh, 1,452-point k-mesh for the density of states, spin-polarised): 26 s on 16 vCPUs (AMD EPYC)."]}}